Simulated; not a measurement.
{"formula": "CuCr2S4", "space_group": "Fd-3m", "property": "Raman spectrum", "method": {"name": "harmonic modes at Γ, from force constants by displacements in r²SCAN", "program": "The DFT code, with our own scripts for the modes and their symmetries", "known_error": "In our tests on 8 metals, half of 23 measured Raman lines were met within 2.1%, but three were 13 to 15% off."}, "notes": ["Only a few kinds of bond are examined in naming a mode's motion, so it may also stretch others.", "The lines' areas aren't calculated.", "Scattering by magnons is left out.", "The k-points can move a metal's low modes far: in our tests a denser mesh raised one by half in one metal, and made a large imaginary one real in another.", "The remaining notes are on the crystal's structure and ground state.", "Without a U, r²SCAN can turn an insulating sulfide or selenide with moments into a metal, as r²SCAN did GaV₄S₈ in our tests, though most such metals had no gap in HSE06 either.", "r²SCAN can give a metal moments that are too large, or that the real one lacks, and can choose the wrong order."], "caution": "Some of these results are doubtful; see the notes after them.", "structure": {"origin_choice": 2, "cell": {"a": 9.837}, "sites": [["Cu", "8a", 0.125, 0.125, 0.125], ["Cr", "16d", 0.5, 0.5, 0.5], ["S", "32e", 0.2573, 0.2573, 0.2573]], "relaxed_in": "r²SCAN", "starting_structure": "a measured one from the Crystallography Open Database"}, "values": {"lines_allowed_by_symmetry": 5, "strongest_line_cm-1": null, "strongest_line_percent_of_area": null, "strongest_line_efficiency_1e-9_per_cm_per_sr": null, "total_efficiency_1e-9_per_cm_per_sr": null, "lines": [{"frequency_cm-1": 133, "symmetry": "T2g", "kinetic_energy_and_motion": "Cu 90%"}, {"frequency_cm-1": 248, "symmetry": "Eg", "kinetic_energy_and_motion": "S 100%"}, {"frequency_cm-1": 286, "symmetry": "T2g", "kinetic_energy_and_motion": "S 96%"}, {"frequency_cm-1": 338, "symmetry": "T2g", "kinetic_energy_and_motion": "S 94%; stretches Cu–S and Cr–S"}, {"frequency_cm-1": 384, "symmetry": "A1g", "kinetic_energy_and_motion": "S 100%; stretches Cu–S and Cr–S"}], "optical_modes_by_where_symmetry_allows_them": {"Raman": "A1g + Eg + 3T2g", "infrared": "4T1u", "neither Raman nor infrared": "2A2u + 2Eu + T1g + 2T2u"}}, "ground_state": {"method": "r²SCAN", "program": "dft", "energy_above_hull_meV_per_atom": 0, "magnetic_order": "ferromagnetic"}, "notes_on_the_results": {"notes": ["In r²SCAN the crystal has no gap, so any laser would be in resonance.", "A separate calculation of its harmonic spectrum, by frozen waves, found no imaginary mode at its own wavevectors."]}, "run_times": {"this_property": ["r²SCAN finite-difference Γ-point phonons with their ground state (14 atoms, 7×7×7 k-mesh, spin-polarised): 3.5 min on 16 vCPUs (AMD EPYC)."]}}